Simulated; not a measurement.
{"formula": "NiPt2F11", "space_group": "Ibam", "property": "electric field gradients and quadrupole couplings", "method": {"name": "r²SCAN+U+rVV10 (U = 2.4 eV on Ni)", "program": "our DFT code", "known_error": "In our tests on 74 crystals, none a known magnet or with a U, 83 quadrupole couplings lay typically 10% from the measured ones, but small ones can be far off, and in four salts with nearly degenerate d orbitals Fe's Mössbauer splittings were mostly 1.6 to 3 times too large."}, "notes": ["The gradients are for atoms at rest. Vzz is the tensor's principal value of largest size. A coupling is the size of eQVzz/h, for the isotope's tabulated quadrupole moment Q (Stone, IAEA, INDC(NDS)-0833, 2021). A site's number counts its element's sites in the structure's order.", "Spin–orbit coupling is left out, which can move the gradients at and beside Pt. In our tests it moved some heavy elements' by next to nothing, and Bi's in Bi₂Se₃ by over half.", "The gradient at Ni is less sure than the known error says. In our repeats of gradients over 0.3 × 10²¹ V/m² that passed our other checks, our DFT code's and VASP's sizes differed by over a quarter at 17 of 48 sites of Ni and 12 of 44 of Ir, against 4% of all others.", "The gradients are those of the magnetic state, whose order, uneven filling of the orbitals or slight distortion can give a site a gradient or an asymmetry that the structure's symmetry forbids. Where it makes a site's atoms differ, the largest is given. An NQR line leaves out the hyperfine field of that order, which would split it.", "The remaining notes are on the crystal's structure and ground state.", "r²SCAN+U+rVV10 can choose the wrong magnetic order, or give one to a crystal that really has none."], "caution": "The crystal's structure or ground state is in some doubt; see the notes after the results.", "structure": {"cell": {"a": 8.341, "b": 8.86, "c": 9.875}, "sites": [["Ni", "4a", 0, 0, 0.25], ["Pt", "8j", 0.1789, 0.3469, 0], ["F", "4d", 0.5, 0, 0], ["F", "8j", 0.1706, 0.6965, 0], ["F", "16k", 0.0715, 0.2378, 0.1395], ["F", "16k", 0.1954, 0.0431, 0.3661]], "relaxed_in": "r²SCAN+U+rVV10 (U = 2.4 eV on Ni)", "starting_structure": "a calculated one from the Alexandria database"}, "values": {"sites": {"Ni": {"Vzz_1e21_V_per_m2": 5.96, "asymmetry": 0.03, "Vzz_axis": "along b", "isotope": "61Ni", "quadrupole_coupling_size_MHz": 23.3, "highest_NQR_line_MHz": 11.7}, "Pt": {"Vzz_1e21_V_per_m2": null}, "F1": {"Vzz_1e21_V_per_m2": 24.8, "asymmetry": 0.11}, "F2": {"Vzz_1e21_V_per_m2": 29.3, "asymmetry": 0.02}, "F3": {"Vzz_1e21_V_per_m2": 25.7, "asymmetry": 0.04}, "F4": {"Vzz_1e21_V_per_m2": 23.1, "asymmetry": 0.13}}}, "ground_state": {"method": "r²SCAN+U+rVV10", "program": "our DFT code", "energy_above_hull_meV_per_atom": 161, "magnetic_order": "ferromagnetic", "kind_of_order_is_decided_in_this_method": false}, "notes_on_the_results": {"notes": ["In 10²¹ V/m², Vzz comes out as +13.1 (asymmetry 0.26) at Pt. That isn't given as a value, since it's what is left of large parts that cancel, on which our codes have disagreed.", "By Löwdin's projections, Ni's d orbitals hold 8.09 electrons, and dxy + dx²−y² − (dxz + dyz)/2 − dz² is +0.04, with z along the axis of Vzz. These counts move charge from anions to cations, so they compare only between sites with like neighbours, and to about 0.03 electron. A positive imbalance makes Vzz more positive, but uneven p orbitals, which aren't counted, often outweigh it.", "At F1, F2, F3 and F4, a coarser mesh of k-points may change the gradient by up to a quarter, or by 0.04 × 10²¹ V/m² where it is small.", "The remaining notes are on the crystal's structure and ground state.", "Started from a learned potential's guess instead, DFT relaxes the crystal into another form, with space group C2 and 14.02 Å³ per atom, which is 55 meV per atom lower, and which the energy above the hull doesn't count.", "The magnetic order is undecided, since the lowest states are too close to rank with confidence.", "The electrons with a U may settle in several states, and this is the lowest that a search found in this cell.", "The ground state's Fermi level lies about 0.2 eV below a gap of about 1.8 eV, with 2 holes between them for every 28 atoms.", "The crystal comes out as a metal with its U, which suits insulators: a U favours moments, and an order of charges or orbitals that would open a gap can be missed."]}, "run_times": {"this_property": ["Our DFT code, r²SCAN+U+rVV10 single point with electric field gradients, 2 runs (28 atoms, spin-polarised): 68 s (192 k-points) and 3.2 min (288 k-points) on 16 vCPUs.", "Our DFT code, r²SCAN+U+rVV10 single point (28 atoms, 256 k-points, spin-polarised): 98 s on 16 vCPUs (AMD EPYC).", "Together these used 96 vCPU-minutes."]}}